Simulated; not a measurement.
{"film": "amorphous In–Zn oxide (In:Zn = 2:1)", "defect": "one added H", "method": "Plane-wave PAW DFT in VASP 6.6.1, with the potentials In_d, Ga_d_GW, Zn, O and H, at 450 eV, in a periodic amorphous cell of about 72 metal atoms, made self-consistent at the one k-point (¼, ¼, ¼). Each run begins with a rough one in PBEsol, which in a charged cell gives a BRMIX warning, as it starts from neutral atoms. Every run is a single point at a structure that r²SCAN relaxed in our DFT code, in a cell that a learned potential had quenched. A defect's structure is a minimum from a search about one site. It needn't be the lowest there, nor its charge the stable one. The cell has one defect for about 100 O, and a uniform background cancels any charge. Its O are matched to the perfect film's by the least movement, which also names any vacant site, and a distance from the defect is from the nearest of that site and its H. r²SCAN and LAK are meta-GGAs, and HSE06 is a screened hybrid. A shift is a core electron's binding energy, as XPS sees it, less its element's mean in the perfect cell. An initial-state shift has no hole, and is that of the depth of r²SCAN's 1s level, for the metals too. A shift with the hole comes from the cost in total energy of taking an electron from one atom's O 1s, In 3d, Ga 2p or Zn 2p shell and out of the cell, while the valence electrons relax, without spin, and the atoms and the other core electrons are held. That cost less the 1s level's depth is set against its mean over eight O, or two atoms of that metal, drawn at random from the perfect cell, and the difference is added to the initial-state shift. A defect's cell is aligned with the perfect one on the levels of the half of the atoms that lie furthest from the defect. The atoms described are any hydroxyl's O, the nearest metal to any H on metal and, where electrons are trapped, the nearby metal or pair of metals whose spheres gain most s electrons in r²SCAN. Beside an H, those must also match the metals that hold the electrons in our DFT code. If that leaves no O or no metal, the most changed one is added, which is that within 4 Å whose 1s level the defect moves most, up or down. In, Ga and Zn count as bonded to O within 2.65, 2.35 and 2.5 Å, and to H within 2.45, 2.2 and 2.25, and H to O within 1.3.", "film's_making": "The film is modelled by 8 cubic, periodic and stoichiometric cells of 168 atoms, with no surface and no hydrogen of their own. A learned potential cooled each from a melt, at 30 K/ps from 1,900 to 700 K, at no pressure. Most compositions were cooled more slowly, but those like this one then tend to crystallise. r²SCAN relaxed the cells to zero pressure, though a cube keeps a shear stress of about 1 GPa, and aged them: it put a vacancy (neutral, and +2) or a proton at each O, or a hydride beside each metal atom, relaxed, undid that and relaxed again, and kept any form that was over 0.04 eV lower with no O–O or metal–metal bond. A wider search can still find lower ones. A sputtered or ALD film isn't made so, and its structure may differ.", "known_errors": "An initial-state shift can have the wrong sign beside a defect: in our first 450 or so defects, r²SCAN's hole added 0.4 to 1.0 eV at a hydroxyl, and took 0.3 to 1.0 eV from a metal with trapped electrons, 0.2 ± 0.1 from a hydride's metal and 0.1 ± 0.2 from an O beside a vacancy. Beside a charged defect that was alone, with no free carriers, the shifts would be roughly 0.2 eV higher for each positive charge and lower for each negative one, which can be 100% of them, and that isn't added. The few drawn atoms leave the zero of the shifts with a hole unsure by about 0.04 eV, or 8% of a shift of 0.5 eV. In five defects' cells, a cutoff of 600 eV or four k-points moved r²SCAN's shifts by at most 0.01 eV, or 2% of their mean size. Between gases, such shifts were within about 5% of those of PySCF with all electrons, though each metal had only two or three gases. No larger cell was tried, and no second code has repeated a film.", "lab_check": "Against hydroxyls' measured O 1s shifts in eight crystalline hydroxides and oxyhydroxides, r²SCAN's were 14% (0.16 eV) off on average, mostly too small, which passes our bar of 25%. LAK's and HSE06's were 12% off. In amorphous InGaZnO₄, ZnGa₂O₄ and ZnAl₂O₄, seven separations of O 1s from a metal's line, less the same in that metal's own oxide, were 92% (0.23 eV) off in r²SCAN, which misses that bar, though the sources themselves scatter by 0.1 to 0.3 eV. The shifts of metal–metal bonds in GaSe and InSe had the right sign and were 33% too small, but are too few for a test. No shift at a vacancy or a hydride was checked.", "series": "XPS shifts: added H atoms in amorphous In–Zn oxide (In:Zn = 2:1)", "cell": {"name": "cell 8, site 97", "atoms_with_no_defect": "In48 Zn24 O96", "side_Å": 13.08, "film's_density_g/cm³": 6.48}, "charge": "−1", "hydrogen_is": "a hydroxyl", "atoms_within_4_Å_of_the_defect_or_described_below,_by_their_numbers_in_this_cell,_xyz_in_Å": "H 168: 0.00 0.00 0.00; O 164: 0.29 0.81 -0.44; O 97: 0.49 -1.38 1.51; Zn 49: 2.14 1.02 -0.06; O 103: -2.09 -1.49 -0.41; Zn 68: -0.47 2.59 0.56; Zn 70: -0.70 -1.89 -1.85; In 32: 1.73 -2.18 0.00; In 25: -0.06 0.11 2.87; Zn 63: -0.83 1.46 -2.34; O 156: -1.98 2.04 -0.75; In 17: -2.92 0.46 0.27; O 121: 0.60 1.99 2.20; O 101: 2.73 -0.63 -1.15; O 160: -2.08 0.31 2.25; O 79: -0.37 -0.34 -3.04; Zn 48: 1.56 -0.53 -2.78; O 74: 3.10 0.74 1.67; O 88: 0.88 3.62 -0.39", "about_this_form": ["In r²SCAN this form's highest filled level lies over the conduction edge or within 0.3 eV of it, so in a larger cell the band may take its electrons.", "Its H is bonded as at charge +1, and metals nearby trap the two further electrons. Except in Ga-rich films with no In, such forms nearly always lie over their site's form at +1 in HSE06, even with the Fermi level at the conduction edge.", "The film doesn't go back once this defect is undone, so its changes include a lasting rearrangement."], "atoms": [{"line": "O 1s of atom 164", "is": "a hydroxyl's O", "neighbours_(and_how_many_O_each_metal_has)": "Zn at 1.90 Å (4 O), Zn at 2.18 Å (5 O), Zn at 2.30 Å (5 O); H at 0.972 Å", "from_the_defect_Å": 0.97, "in_the_perfect_film": "Zn at 1.90 Å (4 O), In at 2.05 Å (5 O), In at 2.13 Å (5 O), Zn at 2.46 Å (5 O)", "moved_from_there_Å": 3.57, "initial-state_shift_in_r²SCAN_eV": 0.3, "of_which_the_change_from_the_perfect_film_eV": 0.43, "shift_with_the_hole_eV": {"r²SCAN": 1.04, "LAK": 1.15, "HSE06": 1.01}}, {"line": "In 3d of atom 32", "is": "a metal with a share of the trapped electrons", "neighbours": "O at 2.11, 2.12, 2.18 and 2.28 Å; nearest metal Zn at 3.07 Å", "from_the_defect_Å": 2.79, "in_the_perfect_film": "O at 2.05, 2.05, 2.06, 2.18 and 2.34 Å; nearest metal Zn at 3.27 Å", "moved_from_there_Å": 0.25, "s_electrons_gained_in_r²SCAN": 0.05, "initial-state_shift_in_r²SCAN_eV": 0.34, "of_which_the_change_from_the_perfect_film_eV": 0.57, "shift_with_the_hole_eV": {"r²SCAN": -0.28, "LAK": -0.31, "HSE06": -0.35}}], "other_atoms_within_4_Å": {"columns": "the atom (and its neighbours), its distance from the defect in Å, its initial-state shift in r²SCAN, and the change in that from the perfect film, in eV", "rows": ["O 97 (In3) 2.11 -0.36 0.10", "Zn 49 (4 O) 2.37 0.26 -0.37", "O 103 (In2Zn2) 2.60 0.28 -0.01", "Zn 68 (5 O, was 4 O) 2.69 -0.54 -0.40", "Zn 70 (3 O, was 4 O) 2.74 0.99 1.02", "In 25 (6 O) 2.87 -0.21 -0.13", "Zn 63 (5 O, was 4 O) 2.88 -0.13 -0.05", "O 156 (In2Zn2) 2.94 -0.07 -0.33", "In 17 (5 O) 2.97 0.29 0.01", "O 121 (In2Zn, was In2Zn2) 3.03 -0.66 -0.83", "O 101 (In2Zn2) 3.03 -0.07 -0.18", "O 160 (In3Zn) 3.08 0.15 -0.04", "O 79 (Zn4) 3.08 0.04 0.08", "Zn 48 (4 O, was 5 O) 3.23 0.07 0.28", "O 74 (In3Zn) 3.60 0.03 0.07", "O 88 (In2Zn) 3.75 -0.33 -0.36"]}, "initial-state_shifts_in_r²SCAN_of_the_cell's_95_O_other_than_a_hydroxyl's": {"mean_change_from_the_perfect_film_of_the_9_within_4_Å_eV": -0.17, "greatest_eV": {"here": 0.83, "at_the_same_sites_in_the_perfect_film": 0.82}, "number_over_+0.8_eV": {"here": 1, "at_the_same_sites_in_the_perfect_film": 1}}, "rough_addition_to_the_shifts_beside_the_defect_if_it_were_alone,_with_no_background_or_free_carriers,_as_a_point_charge_in_the_film's_calculated_static_permittivity_eV": -0.18, "mean_seconds_for_one_hole_on_16_vCPUs,_with_the_last_two_starting_from_r²SCAN's_orbitals": {"the start in PBEsol": 300, "r²SCAN": 658, "LAK": 558, "HSE06": 2556}, "run_times": ["r²SCAN ground state, with core levels and field gradients, in VASP, 2 runs (168 to 169 atoms): 753 to 866 s each on 16 vCPUs (AMD EPYC).", "single points with a core hole in r²SCAN, then LAK, then HSE06, in VASP, 2 runs (169 atoms): 4,031 to 4,113 s each on 16 vCPUs (AMD EPYC, Intel Xeon).", "LAK ground state, with core levels and field gradients, in VASP (169 atoms): 827 s on 16 vCPUs (AMD EPYC).", "HSE06 ground state, with core levels and field gradients, in VASP (169 atoms): 3,051 s on 16 vCPUs (AMD EPYC)."]}